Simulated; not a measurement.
{"material": "amorphous Si₅₃Mg₂₃Y₁₉B₅ oxide", "family": "silicate glasses and oxynitrides", "design": {"base": "Si", "second": "Mg", "second_percent": 23, "third": "Y", "third_percent": 19, "fourth": "B", "fourth_percent": 5, "nitrogen": 0}, "nominal_atomic_percent": {"B": 1.89, "Mg": 8.68, "O": 62.26, "Si": 20.0, "Y": 7.17}, "method": "One cell of this glass, which learned potentials quenched from the melt and DFT then relaxed. One cell's values scatter about the glass's. Springs kept the hot anions from pairing. So fast a quench leaves more disorder than a real glass has, and the composition may really crystallise or unmix. VASP then calculated the cells in r²SCAN+rVV10 at one k-point, without spin. A cell counts as relaxed if no force is over 0.15 eV/Å. A learned potential proposes how the ions follow a strain or a field, and directions in which it slides are pinned. That can leave one cell's modulus a fifth too high. The moduli are Voigt's averages, an upper bound. Neighbours are counted within 1.32 times the cation's usual distance to its three nearest anions, and their means are over the cations. The mean bond length averages each kind of bond's median. The formation energy is from the elements' crystals and molecules, whose runs had their own cutoff and k-meshes, with no correction. The electrons' responses are plain r²SCAN's. The spectrum is of independent electrons on a finer mesh, with the empty bands raised by HSE06's shift. Tauc's line is fitted where α is 30,000 to 200,000 per cm, and no gap is given where it ends well below the cells' lowest transitions. The index is at 633 nm, from ε∞ in a finite field, with that spectrum's dispersion.", "check_against_measurements": {"summary": "Against measurements on dense films and bulk glasses of oxides and oxynitrides, this method's mean error, and its root-mean-square error in a change, were: density 1% low and 5% (45 cases); Young's modulus 18% low and 21% (29 cases); index 1% high and 3% (34 cases); dielectric constant κ 3% low and 37% (76 cases); Tauc gap 13% low and 23% (31 cases, and 1 with no value). Over amorphous materials of all sorts, they were 1% high and 2% for 50 bond lengths, and 1% high and 13% for 53 coordination numbers. No formation energy or thermal conductivity was compared.", "properties": {"density": {"bar": "met", "least_change_taken_as_resolved": "12%"}, "Young's modulus": {"bar": "missed, with an error in a change of 21% (23% among films), against a bar of 11% and 64% for predicting no change", "least_change_taken_as_resolved": "26%"}, "refractive index": {"bar": "missed, with an error in a change of 4.1% among films, against a bar of 3.5% and 19% for predicting no change", "least_change_taken_as_resolved": "7%"}, "dielectric constant κ": {"bar": "missed, with an error in a change of 37% (45% among films), against a bar of 15% and 90% for predicting no change", "least_change_taken_as_resolved": "57%"}, "Tauc gap": {"bar": "missed, with an error in a change of 23%, against a bar of 9% and 39% for predicting no change", "least_change_taken_as_resolved": "26%"}, "mean bond length": {"bar": "missed, with an error in a change of 2.7% among films, against a bar of 2% and 22% for predicting no change", "least_change_taken_as_resolved": "4%"}, "mean coordination number": {"bar": "missed, with an error in a change of 13% (15% among films), against a bar of 10% and 69% for predicting no change", "least_change_taken_as_resolved": "17%"}}}, "atoms_in_the_cell": {"B": 1, "Mg": 9, "O": 61, "Si": 20, "Y": 7}, "density_g_per_cm3": 3.213, "youngs_modulus_gpa": 97.49, "mean_coordination": 4.784, "mean_bond_length_angstrom": 1.94, "formation_energy_ev_per_atom": -3.141, "static_dielectric_constant": 8.83, "refractive_index": 1.651, "tauc_gap_ev": 6.409, "bulk_modulus_gpa": 66.85, "shear_modulus_gpa": 38.781, "electronic_dielectric_constant": 2.684, "hse06_gap_between_levels_at_gamma_ev": 5.657, "failures": [], "structure_from_the_learned_potential": {"cubic_cell_side_angstrom": 10.778, "positions_angstrom": {"B": [[1.029, 9.497, 8.283]], "Mg": [[3.102, 2.46, 2.7], [9.086, 5.974, 9.081], [1.789, 0.186, 1.107], [3.565, 9.322, 9.872], [9.321, 3.086, 3.652], [3.438, 6.108, 8.126], [10.7, 6.288, 4.052], [3.191, 0.79, 8.086], [8.553, 8.039, 4.869]], "O": [[8.46, 7.904, 9.452], [3.014, 6.997, 1.925], [1.399, 3.598, 6.747], [3.695, 5.526, 6.277], [4.832, 8.152, 0.417], [4.463, 5.417, 3.894], [1.971, 0.807, 3.112], [9.106, 6.987, 2.986], [2.762, 9.386, 0.859], [0.431, 2.219, 4.642], [9.183, 4.231, 1.969], [2.772, 4.329, 1.951], [5.492, 2.581, 10.592], [5.097, 3.142, 2.902], [0.205, 9.681, 1.581], [8.869, 2.591, 10.457], [7.319, 5.082, 9.768], [10.081, 1.203, 2.631], [2.078, 8.776, 4.672], [6.455, 9.346, 7.759], [3.373, 1.661, 0.894], [9.927, 5.979, 0.044], [5.818, 0.381, 1.225], [0.012, 10.386, 4.671], [10.443, 7.836, 5.203], [5.942, 2.957, 5.357], [2.847, 2.589, 8.795], [7.396, 7.19, 1.144], [4.271, 8.011, 8.45], [2.044, 4.977, 8.989], [2.023, 10.141, 8.905], [0.252, 2.788, 8.918], [4.446, 9.089, 2.943], [7.699, 9.718, 5.402], [4.77, 5.17, 9.235], [2.829, 3.405, 4.636], [1.981, 5.799, 4.091], [10.011, 4.654, 4.756], [0.592, 5.829, 2.084], [6.387, 6.151, 7.646], [8.542, 10.001, 2.077], [4.168, 10.329, 6.961], [7.151, 1.098, 6.857], [0.471, 3.649, 0.51], [7.505, 2.289, 3.222], [2.475, 1.195, 6.045], [8.322, 3.434, 6.112], [9.674, 5.298, 7.456], [0.044, 8.823, 9.022], [5.231, 5.001, 1.077], [6.823, 5.255, 3.028], [6.331, 3.397, 7.876], [0.941, 9.445, 6.93], [8.064, 6.163, 5.535], [0.098, 1.053, 0.298], [8.854, 10.131, 7.827], [4.931, 8.261, 5.823], [9.133, 10.092, 10.553], [6.799, 7.747, 3.722], [4.45, 0.263, 9.67], [5.344, 0.78, 4.04]], "Si": [[4.834, 1.11, 0.201], [10.456, 2.479, 10.397], [7.522, 6.736, 2.683], [1.746, 2.525, 5.602], [6.218, 4.838, 8.568], [6.984, 2.673, 6.591], [3.78, 8.439, 1.636], [1.599, 3.542, 8.371], [9.809, 0.007, 1.306], [2.191, 5.744, 2.428], [7.529, 10.284, 6.885], [9.268, 9.307, 9.141], [6.061, 2.211, 3.907], [9.064, 4.949, 6.044], [0.687, 9.059, 5.379], [4.93, 8.968, 7.268], [10.376, 4.88, 1.117], [0.451, 0.822, 3.731], [3.173, 5.001, 4.884], [5.29, 4.766, 2.63]], "Y": [[5.905, 6.405, 5.486], [3.6, 3.825, 10.578], [6.281, 7.281, 9.965], [6.544, 10.015, 2.897], [3.6, 10.207, 4.812], [9.574, 8.047, 0.998], [7.308, 3.456, 0.755]]}}, "structure_relaxed_by_dft": {"cubic_cell_side_angstrom": 10.729, "positions_angstrom": {"B": [[1.023, 9.439, 8.27]], "Mg": [[3.128, 2.431, 2.702], [8.981, 5.922, 9.016], [1.807, 0.188, 1.074], [3.594, 9.27, 9.842], [9.326, 3.084, 3.601], [3.393, 6.102, 8.081], [10.641, 6.254, 4.049], [3.162, 0.784, 8.071], [8.529, 8.032, 4.83]], "O": [[8.366, 7.859, 9.401], [2.993, 6.977, 1.971], [1.374, 3.61, 6.688], [3.692, 5.468, 6.272], [4.845, 8.154, 0.472], [4.438, 5.392, 3.881], [1.98, 0.786, 3.1], [9.102, 6.975, 2.976], [2.744, 9.326, 0.854], [0.416, 2.204, 4.596], [9.106, 4.19, 1.924], [2.746, 4.293, 1.963], [5.383, 2.682, 10.458], [5.129, 3.17, 2.814], [0.207, 9.619, 1.552], [8.818, 2.397, 10.467], [7.288, 4.915, 9.764], [10.047, 1.196, 2.568], [2.075, 8.716, 4.645], [6.451, 9.32, 7.65], [3.367, 1.653, 0.902], [9.897, 5.949, 10.726], [5.966, 0.693, 1.232], [0.002, 10.326, 4.639], [10.398, 7.786, 5.219], [5.939, 3.049, 5.307], [2.746, 2.57, 8.781], [7.4, 7.139, 1.148], [4.289, 7.957, 8.433], [1.997, 4.977, 8.95], [2.021, 10.065, 8.911], [0.159, 2.799, 8.826], [4.441, 9.125, 2.936], [7.668, 9.734, 5.282], [4.726, 5.181, 9.21], [2.836, 3.363, 4.606], [1.948, 5.749, 4.1], [9.952, 4.608, 4.737], [0.573, 5.784, 2.066], [6.431, 5.994, 7.612], [8.492, 9.967, 2.026], [4.132, 10.265, 6.951], [7.115, 1.11, 6.757], [0.457, 3.61, 0.479], [7.511, 2.267, 3.24], [2.436, 1.183, 6.044], [8.269, 3.491, 6.253], [9.756, 5.356, 7.417], [0.015, 8.76, 8.981], [5.155, 5.139, 1.061], [6.809, 5.24, 3.046], [6.15, 3.28, 7.866], [0.953, 9.417, 6.911], [8.07, 6.172, 5.514], [0.17, 1.014, 0.248], [8.832, 10.077, 7.727], [4.907, 8.185, 5.793], [9.082, 10.088, 10.455], [6.78, 7.735, 3.7], [4.471, 0.261, 9.658], [5.289, 0.841, 4.022]], "Si": [[4.832, 1.189, 0.187], [10.406, 2.423, 10.324], [7.518, 6.706, 2.688], [1.724, 2.512, 5.568], [6.167, 4.719, 8.577], [6.921, 2.689, 6.583], [3.761, 8.412, 1.665], [1.527, 3.551, 8.316], [9.772, 0.004, 1.244], [2.165, 5.711, 2.437], [7.505, 10.258, 6.788], [9.184, 9.251, 9.066], [6.042, 2.252, 3.885], [9.058, 4.957, 6.055], [0.69, 9.01, 5.369], [4.922, 8.908, 7.232], [10.304, 4.846, 1.082], [0.448, 0.801, 3.687], [3.163, 4.965, 4.877], [5.28, 4.813, 2.593]], "Y": [[5.911, 6.336, 5.485], [3.504, 3.861, 10.527], [6.199, 7.068, 10.045], [6.55, 10.015, 2.908], [3.577, 10.173, 4.808], [9.544, 7.993, 0.948], [7.237, 3.114, 0.86]]}}, "run_times": ["melt and quench on the learned potential PET-MAD-S 1.6 (with VASP's single points, to correct its pressure), 6 runs (98 to 103 atoms): 5,877 to 7,697 s each on 4 vCPUs (AMD EPYC).", "r²SCAN+rVV10 relaxation in VASP, 6 runs (98 to 103 atoms): 305 to 717 s each on 16 vCPUs (AMD EPYC, Intel Xeon).", "r²SCAN response to a field in VASP, 4 runs (98 to 103 atoms): 745 to 1,787 s each on 16 vCPUs (AMD EPYC, Intel Xeon).", "r²SCAN+rVV10 force constants in VASP, 4 runs (98 to 103 atoms): 488 to 739 s each on 16 vCPUs (AMD EPYC, Intel Xeon).", "r²SCAN+rVV10 elastic constants in VASP, 6 runs (98 to 103 atoms): 703 to 1,165 s each on 16 vCPUs (AMD EPYC, Intel Xeon).", "HSE06 levels in VASP, 4 runs (98 to 103 atoms): 232 to 306 s each on 16 vCPUs (AMD EPYC).", "r²SCAN optical spectrum in VASP, 4 runs (98 to 103 atoms): 472 to 926 s each on 16 vCPUs (AMD EPYC, Intel Xeon)."]}